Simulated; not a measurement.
{"formula": "CaSiO3", "space_group": "C2/c", "property": "lattice thermal conductivity", "of": {"temperature_K": 300}, "method": {"name": "the phonons' Boltzmann equation with three-phonon, four-phonon and isotope scattering, and wave-like tunnelling between branches, on forces from r²SCAN", "program": "The DFT code, phono3py 4.13 and FourPhonon 1.3, with our own scripts for the force constants", "known_error": "In our tests near 300 K, some in PBEsol, crystals that were too anharmonic for this method or had imaginary modes came out at 0.3 to 4 times the measured value."}, "notes": ["An element's sites are numbered in the order in which the structure lists them.", "Wavevectors q are in the reciprocal axes of the conventional cell.", "The remaining notes are on the crystal's structure and ground state.", "A real form can lie above another if it is made at high pressure or temperature. DFT can also misrank two forms, as r²SCAN puts rutile above anatase, and hcp Co above bcc.", "The gap in r²SCAN is typically 20 to 30% too narrow, by our tests."], "caution": "Some of these results are doubtful; see the notes after them.", "structure": {"cell": {"a": 6.826, "b": 11.846, "c": 19.59, "beta": 90.65}, "sites": [["Ca", "4a", 0, 0, 0], ["Ca", "4e", 0, 0.0045, 0.25], ["Ca", "4e", 0, 0.3288, 0.25], ["Ca", "4e", 0, 0.6578, 0.25], ["Ca", "8f", 0.0111, 0.3355, 0.5004], ["Si", "8f", 0.0933, 0.1703, 0.6279], ["Si", "8f", 0.2016, 0.2027, 0.1222], ["Si", "8f", 0.2066, 0.4615, 0.1249], ["O", "8f", 0.0517, 0.0574, 0.8739], ["O", "8f", 0.0561, 0.2815, 0.8748], ["O", "8f", 0.1096, 0.3327, 0.1237], ["O", "8f", 0.1452, 0.1491, 0.1936], ["O", "8f", 0.1523, 0.1546, 0.0479], ["O", "8f", 0.1547, 0.4876, 0.6974], ["O", "8f", 0.1581, 0.4849, 0.5524], ["O", "8f", 0.1911, 0.1721, 0.7022], ["O", "8f", 0.2009, 0.1703, 0.5565]], "relaxed_in": "r²SCAN", "starting_structure": "a measured one from the Crystallography Open Database"}, "values": {"conductivity_W_per_m_K": null}, "ground_state": {"method": "r²SCAN", "program": "dft", "energy_above_hull_meV_per_atom": 17, "magnetic_order": "none"}, "notes_on_the_results": {"notes": ["The conductivity isn't settled, since at 300 K the calculated widths of its phonons are on average 8.5% of their frequencies, and we trust this perturbation theory only up to 8%. The fitted force constants give no imaginary phonon.", "The solution itself came to 1.49 W/(m K), as a mean over directions. That and the figures below may be far off, and count as no values. In our tests, crystals that were too anharmonic mostly came out at 0.4 to 0.9 times their measured conductivities, but CuI at 4 times. The force constants were fitted to the forces in 70 randomly displaced supercells, with Born charges found by perturbation theory with r²SCAN.", "By direction, the solution came to 1.43 W/(m K) along a, 1.33 along b and 1.71 along c. These values by direction aren't settled, since the mesh of phonons is too coarse for them.", "The heat capacity is 2.16 MJ/(m³ K). In displacements as large as classical thermal motion's, the cubic forces are 13% of the harmonic ones. The strongest bonds set that figure, which says little of a loosely held atom. Over all the modes, most of which carry little heat, the phonons' widths are on average 8.5% of their frequencies. Four-phonon collisions make 14% of the scattering of those that carry the heat.", "Half of the heat is carried by phonons below 47 cm⁻¹, and nine tenths below 370, in a spectrum that reaches 1169 and whose widest gap runs from 736 to 914. Half is carried by free paths of over 12 nm, in modes that hold 0.29% of the heat capacity. Half is carried by phonons that are faster than 3.8 km/s, and half by those that live longer than 3.0 ps. These medians follow whichever modes still carry the heat, so more scattering can raise them.", "By frequency, in steps of 50 cm⁻¹ from zero, the shares of the heat are 50, 22, 6, 2, 3, 5, 2, 3, 3 and 1%, with 4% above 500. By branch, counted from the lowest at each wavevector, the first 6 carry 25, 22, 20, 2, 2 and 1%, and the other 174 together 30%.", "These are the 8 modes with the largest shares of the heat on this mesh of 90 wavevectors, each with its number of equivalent wavevectors, its frequency, speed and lifetime, and their joint share: branch 3 at q = (0, 0, 1/3), ×2, 43 cm⁻¹, 7.5 km/s, 11 ps, 10.6%; branch 1 at q = (0, 1/3, 1/3), ×4, 41 cm⁻¹, 3.9 km/s, 7.1 ps, 6.0%; branch 2 at q = (0, 0, 1/3), ×2, 28 cm⁻¹, 4.9 km/s, 14 ps, 5.7%; branch 1 at q = (0, 0, 1/3), ×2, 28 cm⁻¹, 4.8 km/s, 12 ps, 4.7%; branch 1 at q = (1/5, 0, 0), ×2, 36 cm⁻¹, 3.6 km/s, 8.3 ps, 3.9%; branch 2 at q = (1/5, 0, −1/3), ×2, 45 cm⁻¹, 4.3 km/s, 7.3 ps, 3.9%; branch 1 at q = (1/5, 0, 1/3), ×2, 42 cm⁻¹, 3.8 km/s, 6.5 ps, 2.7%; branch 1 at q = (0, 1/3, 0), ×2, 35 cm⁻¹, 3.5 km/s, 6.0 ps, 2.6%. The modes nearest Γ also stand for the longer waves that the mesh misses, so their shares, and those of the lowest frequencies, depend on the mesh.", "It would be 10% higher without four-phonon scattering, the same with one isotope of each element, and the same by relaxation times, which treat every collision as resisting the flow. Tunnelling between modes gives 51% of it, or 0.76 W/(m K), which is left out of the shares of the heat above. Our own correction for the longest sound waves, which phono3py's mesh samples poorly, gives 8% of the conductivity. In grains of 100 nm, whose walls scatter every phonon, it is 1.36 W/(m K), or 91% as much. That includes 0.76 W/(m K) of tunnelling, which was calculated again with the walls' scattering added to the modes' widths. Of the heat in those grains, tunnelling aside, half is carried below 56 cm⁻¹ and nine tenths below 424, and the lowest three branches carry 59%. Tunnelling isn't calculated again for the mean values without four-phonon scattering and with one isotope of each element, but is held at 0.76 W/(m K).", "By the fitted force constants, the lowest optical mode at Γ is 72 cm⁻¹, with 51% of its kinetic energy on Ca (34% on Ca1), 37% on O and 12% on Si; and the lowest mode of the waves that double the cell, at q = (0, 0, 1/2), is 41 cm⁻¹, moving the atoms mostly along b, with 41% of its kinetic energy on O, 36% on Ca (12% on Ca5) and 23% on Si. A mode can be low because its atoms are heavy, so these shares needn't show which atom is held most loosely.", "At 300 K its phonons are strongly damped. Heat then also shifts their frequencies, which is left out, and can change the value by a third or more.", "A separate calculation of its harmonic spectrum, by frozen waves, found no imaginary mode at its own wavevectors.", "The remaining notes are on the crystal's structure and ground state.", "The crystal lies 17 meV per atom above another structure of this formula, a measured one (COD 9005777) in space group P-1."]}, "run_times": {"this_property": ["Drawing of randomly displaced supercells: 10 s on 4 vCPUs (AMD EPYC).", "r²SCAN single point, 74 runs: from 9 s (180 atoms, 1 k-point) to 67 s (300 atoms, 2 k-points) on 16 vCPUs, summing to 37 min.", "r²SCAN DFPT permittivity and Born charges with their ground state (60 atoms, 12 k-points, further k-points of its own for the field's response): 55 s on 16 vCPUs (AMD EPYC).", "phono3py and FourPhonon, phonon Boltzmann transport with three-phonon scattering and randomly sampled four-phonon processes, after a fit of force constants to given forces (60 atoms, 90 three-phonon q-points): 23 min on 32 vCPUs (AMD EPYC).", "Together these used 22 vCPU-hours."]}}